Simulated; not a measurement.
{"property": "how strain changes a hop's barrier", "host": "bcc Nb", "formula": "Nb", "defect": "Pt on a site of Nb paired with a vacancy of Nb", "symbol": "Pt_Nb–v_Nb", "method": "Plane-wave PAW DFT, in a supercell of 128 sites with 4×4×4 k-points, Methfessel–Paxton smearing of 0.2 eV and the defect's own symmetry, at 0 K and without vibrations, dispersion or spin–orbit coupling. The starts are the lowest form and the highest saddle of the lowest path for long-range travel that a search with elastic bands had found in r²SCAN, without strain and with an older build. That path keeps the vacancy within 4.7 Å of the guest. PBEsol relaxed the atoms to 0.005 eV/Å without strain, and to 0.01 at each strain of the series. The saddle, to twice those forces, came from a minimum-mode search on 2×2×2 k-points that tested its curvature and order once but not its ends, and was mostly followed by relaxations across that mode and our own Newton steps along it. r²SCAN and RPBE each moved the atoms again, without strain. Each method has its own lattice and elastic constants, and its cutoff's middle is 390 eV in PBEsol, 570 eV in r²SCAN and 390 eV in RPBE. Each relaxed cell was searched for lower electronic states of that symmetry. A strained one starts from the unstrained structure and magnetic order, so another form may come lower under strain. Dipoles come from the stress less the perfect supercell's, averaged over the defect's own symmetry.", "known_error": "This kind missed its check against measurements. The main methods missed five measured migration volumes, all small and four of them in metals, by 93% of their mean size on average, and one in its sign. PBEsol came within 15% on average of ten activation volumes of diffusion in Cu, Ag, Au and Al, but those are mostly the vacancy's formation. Five interstitials' anisotropies at rest in bcc metals came within 4% on average, though four were measured only as one range. No compound or saddle's anisotropy was checked. The k-mesh suits the barrier and the migration volume, in which its error mostly cancels, but is coarse for each state's own relaxation volume and dipole. ", "definitions": "Strain and stress are positive in tension. The conventional cell's a lies along x and its b in the plane of x and y, and tensors are listed as xx, yy, zz, yz, xz and xy. The elastic dipole is minus the formation energy's slope in the strain, with the atoms' chemical potentials fixed. The relaxation volume is that energy's slope in the pressure, where 1 Å³ is 6.24 meV/GPa. It's the crystal's change of volume at a fixed number of sites. An atom's listed neighbours are only its nearest, and may leave out bonds that are over about a tenth longer. So these volumes and the series leave out the new site that a vacancy's atom may take elsewhere, which its formation volume and enthalpy would include. The barrier is the saddle's energy over the lowest form's, which needn't lie beside it, and leaves out the defect's formation. The migration dipole is the saddle's less the mean over the lowest form's orientations, and a positive migration volume means that pressure raises the barrier. Under biaxial strain the crystal is a film on the named plane with a free face, and under uniaxial stress a bar along the named direction with free sides, both by linear elasticity. Slopes are for the printed orientation under each equivalent plane or direction. The series takes at each sign the one that lowers the energy most, as if the defect could turn, and does so for the form and the saddle separately, so it gives the easiest copy of this hop, which needn't be enough for long-range travel. The barrier's slopes hold only while a strain splits the lowest form's orientations by less than kT.", "notes": ["PBEsol's C44 for niobium is about half the measured one.", "The test that the saddle is of first order didn't settle."], "host_crystal": {"space_group": "Im-3m", "a_b_c_Å": {"PBEsol": [3.271, 3.271, 3.271], "r²SCAN": [3.303, 3.303, 3.303], "RPBE": [3.329, 3.329, 3.329]}, "volume_per_atom_Å3": {"PBEsol": 17.51, "r²SCAN": 18.02, "RPBE": 18.45}, "bulk_modulus_GPa": {"PBEsol": 182, "r²SCAN": 175, "RPBE": 163}, "elastic_constants_in_PBEsol_GPa": {"C11": 265, "C12": 141, "C44": 15}}, "lowest_form": {"structure_in_PBEsol": {"point_group_within_0.04_Å": "4mm", "in_words": "One Pt has 8 Nb at 2.82 Å, and lies on a site of Nb, which in the perfect crystal has 8 neighbours at a mean 2.83 Å. A site of Nb, which in the perfect crystal has 8 neighbours at a mean 2.83 Å, is empty, with 8 Nb at 2.72 Å from its middle.", "nearest_atoms_Å": ["Pt -1.66 0.00 0.00", "Nb 0.08 1.56 -1.56", "Nb 0.08 1.56 1.56", "Nb 0.08 -1.56 -1.56", "Nb 0.08 -1.56 1.56", "Nb 3.23 1.57 -1.57", "Nb 3.23 1.57 1.57", "Nb 3.23 -1.57 -1.57", "Nb 3.23 -1.57 1.57", "Nb -3.25 -1.65 -1.65", "Nb -3.25 -1.65 1.65", "Nb -3.25 1.65 -1.65", "Nb -3.25 1.65 1.65"]}, "Bader_charges_and_volumes_in_PBEsol": "Pt -1.74 e and 22.9 Å³", "elastic_dipole_eV": {"PBEsol": [-11.6, -13.8, -13.8, 0.0, 0.0, 0.0], "r²SCAN": [-11.7, -13.6, -13.6, 0.0, 0.0, 0.0], "RPBE": [-10.7, -12.6, -12.6, 0.0, 0.0, 0.0]}, "relaxation_volume_Å3": {"PBEsol": -11.5, "r²SCAN": -11.8, "RPBE": -11.7}}, "saddle": {"structure_in_PBEsol": {"point_group_within_0.04_Å": "-3m", "in_words": "One Pt lies between the sites, with 6 Nb at 2.78 Å. A site of Nb, which in the perfect crystal has 8 neighbours at a mean 2.83 Å, is empty, with 1 Nb at 2.56 Å, 3 Nb at 2.72 Å and 3 Nb at 2.87 Å from its middle. A site of Nb, which in the perfect crystal has 8 neighbours at a mean 2.83 Å, is empty, with 1 Nb at 2.56 Å and 6 Nb at 2.72 to 2.87 Å from its middle.", "nearest_atoms_Å": ["Pt 0.00 0.00 0.00", "Nb -2.30 -2.30 2.30", "Nb 2.30 2.30 -2.30", "Nb -2.34 -2.34 -0.85", "Nb 2.34 -0.85 -2.34", "Nb 2.34 2.34 0.85", "Nb 0.85 -2.34 2.34", "Nb -0.85 2.34 -2.34", "Nb -2.34 0.85 2.34", "Nb 2.53 -0.81 0.81", "Nb -2.53 0.81 -0.81", "Nb -0.81 2.53 0.81", "Nb 0.81 0.81 2.53", "Nb 0.81 -2.53 -0.81", "Nb -0.81 -0.81 -2.53"]}, "Bader_charges_and_volumes_in_PBEsol": "Pt -1.41 e and 24.9 Å³", "elastic_dipole_eV": {"PBEsol": [-12.1, -12.1, -12.1, 1.8, 1.8, -1.8], "r²SCAN": [-12.2, -12.2, -12.2, 2.5, 2.5, -2.5], "RPBE": [-10.5, -10.5, -10.5, 1.8, 1.8, -1.8]}, "relaxation_volume_Å3": {"PBEsol": -10.6, "r²SCAN": -11.2, "RPBE": -10.4}}, "hop": {"largest_moves_between_its_ends": "Pt by (1.7, 1.7, -1.7) Å", "barrier_eV": {"PBEsol": 1.5, "r²SCAN": 1.57, "RPBE": 1.41}, "migration_dipole_eV": {"PBEsol": [1.0, 1.0, 1.0, 1.8, 1.8, -1.8], "r²SCAN": [0.7, 0.7, 0.7, 2.5, 2.5, -2.5], "RPBE": [1.4, 1.4, 1.4, 1.8, 1.8, -1.8]}, "migration_volume_Å3": {"PBEsol": 0.9, "r²SCAN": 0.7, "RPBE": 1.4}, "slopes_of_the_barrier": {"meV_per_%_of_biaxial_strain": {"(1 1 0), (1 0 -1), (0 1 -1)": {"PBEsol": -49, "r²SCAN": -66, "RPBE": -51}, "(1 -1 0), (1 0 1), (0 1 1)": {"PBEsol": 40, "r²SCAN": 59, "RPBE": 36}}, "meV_per_%_of_strain_under_uniaxial_stress": {"[1 0 0], [0 1 0], [0 0 1]": {"PBEsol": -3, "r²SCAN": -2, "RPBE": -4}}}, "classical_rates_with_an_assumed_prefactor_of_1e13_per_s": {"at_400_°C": {"log10_of_hops_per_s": {"PBEsol": 1.8, "r²SCAN": 1.2, "RPBE": 2.5}, "factor_at_1_GPa_of_pressure": {"PBEsol": 0.91, "r²SCAN": 0.93, "RPBE": 0.86}, "range_of_the_methods_in_decades": 1.3}}}, "agreement_of_the_methods": "Each of the defect's volumes and slopes has 3 methods. Of the 5 that aren't close to zero, they agree on every sign, and their range is a median 26% of the largest size.", "series_in_PBEsol": {"hydrostatic_pressure": {"volume_change_%": [-1.5, 0.0, 1.5], "pressure_GPa": [2.82, 0.0, -2.65], "lowest_form": {"mean_distance_from_Pt_to_its_8_nearest_Nb_Å": [2.803, 2.817, 2.831], "mean_distance_from_an_empty_site_of_Nb_to_its_neighbours_Å": [2.7, 2.719, 2.736]}, "saddle": {"mean_distance_from_Pt_to_its_6_nearest_Nb_Å": [2.767, 2.78, 2.793], "mean_distance_from_an_empty_site_of_Nb_to_its_neighbours_less_any_that_has_left_its_site_Å": [2.746, 2.763, 2.781]}, "barrier_eV": [1.514, 1.5, 1.484]}, "biaxial_strain_on_(1 1 0)_unless_another_is_named": {"strain_%": [-2.0, -1.0, 0.0, 1.0, 2.0], "stress_GPa": [-2.98, -1.47, 0.0, 1.09, 1.8], "volume_change_per_unit_strain": 0.49, "lowest_form": {"plane": ["(1 1 0)", "(1 1 0)", null, "(0 1 -1)", "(0 1 -1)"], "mean_distance_from_Pt_to_its_8_nearest_Nb_Å": [2.807, 2.812, 2.817, 2.822, 2.826], "mean_distance_from_an_empty_site_of_Nb_to_its_neighbours_Å": [2.704, 2.712, 2.719, 2.725, 2.732]}, "saddle": {"plane": ["(1 -1 0)", "(1 -1 0)", null, "(1 1 0)", "(1 1 0)"], "mean_distance_from_Pt_to_its_6_nearest_Nb_Å": [2.783, 2.783, 2.78, 2.79, 2.792], "mean_distance_from_an_empty_site_of_Nb_to_its_neighbours_less_any_that_has_left_its_site_Å": [2.755, 2.76, 2.763, 2.771, 2.777]}, "barrier_eV": [1.406, 1.456, 1.5, 1.459, 1.425]}, "uniaxial_stress_along_[1 0 0]_unless_another_is_named": {"strain_%": [-1.0, 0.0, 1.0], "stress_GPa": [-1.64, 0.0, 1.69], "volume_change_per_unit_strain": 0.3, "lowest_form": {"direction": ["[0 1 0]", null, "[1 0 0]"], "mean_distance_from_Pt_to_its_8_nearest_Nb_Å": [2.815, 2.817, 2.821], "mean_distance_from_an_empty_site_of_Nb_to_its_neighbours_Å": [2.715, 2.719, 2.724]}, "saddle": {"mean_distance_from_Pt_to_its_6_nearest_Nb_Å": [2.778, 2.78, 2.785], "mean_distance_from_an_empty_site_of_Nb_to_its_neighbours_less_any_that_has_left_its_site_Å": [2.76, 2.763, 2.767]}, "barrier_eV": [1.5, 1.5, 1.503]}}, "run_times": ["PBEsol relaxation and search for lower states of the perfect supercell, in the DFT code (128 atoms): 72 s on 32 vCPUs (AMD EPYC).", "PBEsol relaxation and search for lower states, in the DFT code (127 atoms): 588 s on 32 vCPUs (Intel Xeon).", "PBEsol relaxations and searches for lower states under strain of the perfect supercell, in the DFT code, 6 runs (128 atoms): 153 to 750 s each on 32 vCPUs (AMD EPYC, AMD EPYC 9755, Intel Xeon).", "PBEsol relaxations and searches for lower states under strain, in the DFT code, 3 runs (127 atoms): 905 to 2,379 s each on 32 vCPUs (AMD EPYC, Intel Xeon).", "PBEsol saddle search, in the DFT code (127 atoms): 627 s on 32 vCPUs (AMD EPYC).", "PBEsol saddle search and search for lower states, in the DFT code (127 atoms): 383 s on 32 vCPUs (AMD EPYC).", "PBEsol saddle searches and searches for lower states under strain, in the DFT code, 3 runs (127 atoms): 896 to 1,543 s each on 32 vCPUs (AMD EPYC, Intel Xeon).", "r²SCAN relaxation and search for lower states of the perfect supercell, in the DFT code (128 atoms): 117 s on 32 vCPUs (AMD EPYC).", "r²SCAN relaxation and search for lower states, in the DFT code (127 atoms): 1,123 s on 32 vCPUs (Intel Xeon).", "r²SCAN saddle search and search for lower states, in the DFT code (127 atoms): 3,119 s on 32 vCPUs (Intel Xeon).", "RPBE relaxation and search for lower states of the perfect supercell, in the DFT code (128 atoms): 79 s on 32 vCPUs (AMD EPYC).", "RPBE relaxation and search for lower states, in the DFT code (127 atoms): 488 s on 32 vCPUs (Intel Xeon).", "RPBE saddle search and search for lower states, in the DFT code (127 atoms): 218 s on 32 vCPUs (AMD EPYC)."]}